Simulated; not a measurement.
{"title": "Selective deposition: binding and first reactions of RuCp₂ [bis(cyclopentadienyl)ruthenium] on amorphous Al₂O₃ with 7.2 OH per nm²", "notation": "A star marks what is bound to the surface. Cp is cyclopentadienyl.", "series": [{"series": "Selective deposition: RuCp₂ [bis(cyclopentadienyl)ruthenium] on each surface", "what_changes": "the surface"}, {"series": "Selective deposition: each precursor on amorphous Al₂O₃ with 7.2 OH per nm²", "what_changes": "the precursor"}], "method": {"slab": "The slab was cut from a glass that the learned potential PET-MAD-S 1.6 quenched from the melt, and that r²SCAN+rVV10 relaxed to zero stress. Its lower part is held, and carries three split water molecules. That potential placed the water, and annealed the slab, and r²SCAN+rVV10 then chose among several forms. For this record DFT relaxed all but the 52 held atoms of the slab's 111 (Al₃₆H₁₄O₆₁), in a periodic cell of 10.36 by 10.70 Å at 90° (1.11 nm²) that is 32.5 Å high.", "dft": "Plane-wave PAW DFT, with a cutoff of 540 eV (around which the plane waves fade out), the Γ point alone, Gaussian smearing of 0.01 eV and a dipole correction. Each gas is one molecule in a box, at the same cutoff. Structures were converged on r²SCAN+rVV10's own forces, to 0.03 eV/Å unless a doubt says otherwise, by our optimiser, in which a learned potential only chooses the next point. Each energy is then a single point with a search for lower electronic states, magnetic ones included. The values in HSE06-D3(BJ), optB88-vdW, rev-vdW-DF2 and ωB97M-V are such single points on r²SCAN+rVV10's structures, and not those methods' own minima or saddles.", "search_for_poses": "Poses of the whole molecule were proposed by the learned potential PET-MAD-S 1.6.0 and another learned potential, from 240 starts and by brief heating. DFT relaxed 6 of the lowest. The bound state is the lowest that stayed whole, of those and of the reactions' own starts, and a lower one may exist.", "search_for_reactions": "The sorts of reaction were chosen by rule, from the molecule's groups and the face's sites. Each was searched with the potential PET-MAD (PET-MAD-S 1.6, learned from r²SCAN without spin), with D3(BJ) added, from many docked starts at a few sites of each kind and from the lowest poses, by climbing from half-made bonds and by driving them. A second search with a learned potential proposed further paths. DFT followed the likeliest paths of the likeliest sorts, going by their tops and by how firmly their products are held. A product is its own path's, and a lower one may lie at another site. A saddle has a negative curvature in DFT, and was followed down on both sides. No barrier was searched for between the gas, the bound state and a path's own start. A lower path, or another reaction altogether, may exist.", "warnings": "The optimiser's points go through the program's interface for dynamics, which can warn of a trajectory's energy whenever the search jumps to an unrelated structure. A real change of electronic state at a given structure shows against its single point, and is then listed as a doubt.", "states": "All of these are r²SCAN+rVV10's, unless a key names another method. An atom's number is its place in the cell, and a bonded neighbour is any atom within about 1.3 times the sum of the covalent radii, which at a saddle can be a mere contact. Energies count from the surface before the step, with any arriving gas far away. An imaginary wavenumber is from DFT's curvature along a direction that the optimiser's model gave, so its size is a lower limit. A slab's gap and edges are those of the whole thin slab at its k-points, surface states and underside included, so they aren't the material's own. Where a molecule has no bound empty level, its LUMO is a state of its box. The dipole is the whole cell's, and is positive where its positive end is on top. Lists of vibrations hold the other atoms still, and so can give a smaller imaginary one. Positions are those of the molecule and the atoms that hold it, with the vacuum along +z."}, "known_errors": ["This method's transition states missed our check against measurements: r²SCAN+rVV10 put 18 of 19, mostly of small molecules on silicon and metals, lower against the gas than experiments do, and was off by 0.38 eV on average (76% of their mean size, or 3.7 decades in a rate at 250 °C), and rev-vdW-DF2 by 0.30 eV (59%). A second check judged r²SCAN+rVV10's mean errors by pass marks that we fixed beforehand. Its measurements are mostly of small molecules, and its desorptions mostly of weakly bound ones, near 200 K. The 55 free-energy barriers to desorption from metals were 22% off, mostly too high, which passes, but is no better than guessing one value for all (rev-vdW-DF2 was 30% off, mostly too low, and misses). Without Au and Ag r²SCAN+rVV10's error is 32%, which would miss. The 31 on bare oxides and graphite were 18% off, which passes (rev-vdW-DF2 was 29% off, and misses). The 20 prefactors of desorption were 1.5 decades off, mostly too high, which only just passes, but is no better than guessing one value for all. The 16 free-energy barriers to a first reaction on metals were 26% off, mostly too low, which misses (rev-vdW-DF2 was 26% off, mostly too low, and misses). The 14 free-energy barriers to a layer's decomposition on metals were 51% off, mostly too high, which misses, and is no better than guessing one value for all (rev-vdW-DF2 was 50% off, and misses). The worst was four times too high, in a perfect layer that left its fragments no free site, and 3 more layers gave no value. The 10 chances that a precursor reacts at a collision were 4.2 decades off, too high in 8, which misses, and is no better than guessing one value for all (rev-vdW-DF2 was 4.0 decades off, too high in 8, and misses). About half of those references are our estimates from the dose that saturates a face, whereas the calculation is for its best site. The 12 chances that H₂ or CH₄ reacts at a collision with a metal were 1.6 decades off, too high in 12, which passes (rev-vdW-DF2 was 1.0 decades off, too high in 10, and passes). The 43 full layers' densities were 27% off, which misses. On metals the outcome was right for 42 of 43 molecules that react on heating, and 18 of 27 that leave whole, which misses. Another 5 of its slowest cases hadn't ended. No rate was checked for a precursor of Mo, Ru or Hf, on a native oxide, or for any precursor on a layer.", "In r²SCAN+rVV10, 39 bound states moved by 0.02 eV on average (1% of the binding), and by 0.2 eV at most. The tops of 34 fastest reactions moved by 0.11 eV (11% of the barrier): four were lower by 0.1 to 0.5 eV, and three were higher, the worst by 0.8 and 1.2 eV. Once a slower reaction's top fell by 0.5 eV, which made it the fastest. Both searches share their potentials and their rules for sites, so they can miss the same path.", "Outside the rates, energies are electronic ones, extrapolated to no smearing, with no zero-point, thermal or entropy terms and no spin–orbit coupling. They hold for this slab and coverage, and the slab's size wasn't varied for this case.", "The face is one ideal slab, without steps, defects or impurities other than any that its description names, and it carries one such molecule in each cell.", "These are calculated steps on ideal slabs, and no forecast of whether or where a film grows, even where the methods agree. A rule that we built on such steps called 22 of 50 published cases of selective deposition rightly (44%), where always saying “no selectivity” gets 25.", "The Al₂O₃ slab isn't in its lowest form. The values here count from the slab as it was prepared, unless they say otherwise."], "doubts": ["This is one patch of 1.1 nm² of one glass, whose sites differ from each other and from other patches'."], "binding": {"value": {"quantity": "adsorption energy, which is negative where it binds. With its sign turned it's the barrier to desorption, if none lies in the way of adsorption", "eV": {"r²SCAN+rVV10": -0.9, "HSE06-D3(BJ)": -0.99, "optB88-vdW": -1.02, "rev-vdW-DF2": -0.78, "ωB97M-V": -0.96}, "agreement": "The slab's 5 methods with dispersion agree on the sign, and span 0.24 eV, or 27% of r²SCAN+rVV10's value."}, "relaxed_poses_above_the_lowest_in_r²SCAN+rVV10_eV": "0.00, 0.00, 0.02, 0.02, 0.17, 0.25. These are the relaxations' own energies, before any search for a lower magnetic state.", "held_by": "no bond or hydrogen bond, going by distances", "shortest_distances_Å": {"its Ru to the face's H": 2.82}, "states": {"the surface alone": {"bonded_neighbours_Å": {"H107": "O106 0.96", "H110": "O109 0.96"}, "bader_charges_e": {"H107": 0.57, "H110": 0.56}, "gap_eV": {"r²SCAN+rVV10": 4.59, "HSE06-D3(BJ)": 5.68}, "band_edges_from_the_vacuum_eV": {"r²SCAN+rVV10": {"highest_filled": -6.72, "lowest_empty": -2.14}, "HSE06-D3(BJ)": {"highest_filled": -7.6, "lowest_empty": -1.92}}, "dipole_e_Å": -0.24}, "the free molecule": {"bonded_neighbours_Å": {"Ru112": "10 C at 2.18 to 2.18", "C123": "H128 1.08, C127 1.43, C124 1.43, Ru112 2.18"}, "bader_charges_e": {"Ru112": 0.66, "C123": -0.11}, "homo_lumo_gap_eV": {"r²SCAN+rVV10": 4.29, "HSE06-D3(BJ)": 5.16}}, "the bound molecule": {"bonded_neighbours_Å": {"H107": "O106 0.96", "H110": "O109 0.96", "Ru112": "10 C at 2.17 to 2.19", "C123": "H128 1.08, C124 1.43, C127 1.43, Ru112 2.17"}, "bader_charges_e": {"H107": 0.58, "H110": 0.57, "Ru112": 0.67, "C123": -0.14, "sum over the atoms from the gas": 0.02}, "gap_eV": {"r²SCAN+rVV10": 2.89, "HSE06-D3(BJ)": 3.87}, "dipole_e_Å": -0.12}}, "vibrations": {"method": "r²SCAN+rVV10, harmonic, with imaginary wavenumbers written as negative", "moving_atoms": "C10H10Ru", "zero_point_energy_less_the_reactants_eV": 0.03, "wavenumbers_per_cm": [3238, 3235, 3225, 3225, 3224, 3219, 3211, 3211, 3203, 3190, 1435, 1432, 1431, 1429, 1383, 1380, 1362, 1359, 1276, 1271, 1119, 1116, 1076, 1072, 1063, 1062, 1021, 1018, 1009, 1005, 919, 904, 892, 889, 865, 858, 850, 847, 838, 826, 821, 819, 815, 809, 612, 606, 602, 598, 461, 454, 400, 392, 379, 332, 161, 158, 79, 66, 58, 47, 42, 30, 26]}, "positions_Å": "O106 10.06 2.39 17.34; H107 10.89 2.83 17.54; O109 13.32 8.68 16.69; H110 13.09 8.03 17.35; Ru112 13.30 3.62 18.76; C113 15.12 2.46 18.97; C114 14.75 2.51 17.59; C115 13.47 1.88 17.46; C116 13.05 1.45 18.75; C117 14.07 1.80 19.68; H118 16.03 2.85 19.40; H119 15.31 2.97 16.78; H120 12.91 1.77 16.54; H121 12.12 0.94 18.97; H122 14.05 1.61 20.75; C123 13.26 5.71 18.15; C124 13.61 5.63 19.54; C125 12.51 5.03 20.23; C126 11.49 4.74 19.27; C127 11.95 5.16 17.99; H128 13.89 6.09 17.36; H129 14.53 5.96 19.98; H130 12.46 4.83 21.29; H131 10.53 4.28 19.47; H132 11.39 5.10 17.07"}, "reactions": [{"sort": "exchange of its C₅H₅ with the face's O–H", "equation": "O–H* + RuCp₂ → O–Ru(C₅H₅)* + CpH", "reacting_bonds": {"where_the_path's_search_began": "at an OH bonded to two Al, with that group's own hydrogen, from a start that also touches an O atom bonded to three Al", "bonds_to_form": ["H101–C123", "Ru112–O100"], "bonds_to_break": ["O100–H101"], "pairs_that_the_search_drew_together": ["Ru112–O77"], "bonds_free_to_break_or_stay": ["Ru112–C123", "Ru112–C124", "Ru112–C125", "Ru112–C126", "Ru112–C127"]}, "outcome": "One saddle was found on the path.", "values": [{"quantity": "barrier, from the bound molecule to the highest saddle", "eV": {"r²SCAN+rVV10": 2.14, "HSE06-D3(BJ)": 2.34, "optB88-vdW": 1.99, "rev-vdW-DF2": 2.02, "ωB97M-V": 2.37}, "agreement": "The slab's 5 methods with dispersion span 0.38 eV, or 18% of r²SCAN+rVV10's value."}, {"quantity": "energy of the highest saddle, from the reactants apart", "eV": {"r²SCAN+rVV10": 1.24, "HSE06-D3(BJ)": 1.35, "optB88-vdW": 0.97, "rev-vdW-DF2": 1.24, "ωB97M-V": 1.41}, "agreement": "The slab's 5 methods with dispersion agree on the sign, and span 0.44 eV, or 35% of r²SCAN+rVV10's value."}, {"quantity": "reaction energy with all the products on the surface, from the reactants apart", "eV": {"r²SCAN+rVV10": 0.58, "HSE06-D3(BJ)": 0.78, "optB88-vdW": 0.34, "rev-vdW-DF2": 0.62, "ωB97M-V": 0.81}, "agreement": "The slab's 5 methods with dispersion agree on the sign, and span 0.47 eV, or 81% of r²SCAN+rVV10's value."}, {"quantity": "reaction energy with the by-product in the gas, from the reactants apart", "eV": {"r²SCAN+rVV10": 1.57, "HSE06-D3(BJ)": 1.53, "optB88-vdW": 1.33, "rev-vdW-DF2": 1.62, "ωB97M-V": 1.49}, "agreement": "The slab's 5 methods with dispersion agree on the sign, and span 0.29 eV, or 18% of r²SCAN+rVV10's value."}, {"quantity": "desorption energy of the by-product, which includes the surface's relaxation afterwards, with no barrier searched for", "eV": {"r²SCAN+rVV10": 0.99, "HSE06-D3(BJ)": 0.75, "optB88-vdW": 0.99, "rev-vdW-DF2": 1.0, "ωB97M-V": 0.68}, "agreement": "The slab's 5 methods with dispersion agree on the sign, and span 0.32 eV, or 32% of r²SCAN+rVV10's value."}], "states": [{"state": "the path's start", "is": "a minimum", "energy_eV": -0.88, "lengths_Å": {"H101–C123": 2.64, "Ru112–O100": 3.79, "O100–H101": 0.97, "Ru112–O77": 6.1, "Ru112–C123": 2.2, "Ru112–C124": 2.19, "Ru112–C125": 2.18, "Ru112–C126": 2.18, "Ru112–C127": 2.19}, "bonded_neighbours_Å": {"O77": "Al84 1.76, Al63 1.84, Al75 1.86", "O100": "H101 0.97, Al84 1.83, Al75 1.88", "H101": "O100 0.97", "Ru112": "10 C at 2.18 to 2.20", "C123": "H128 1.08, C127 1.43, C124 1.43, Ru112 2.20", "C124": "H129 1.08, C125 1.43, C123 1.43, Ru112 2.19", "C125": "H130 1.08, C124 1.43, C126 1.43, Ru112 2.18", "C126": "H131 1.08, C127 1.42, C125 1.43, Ru112 2.18", "C127": "H132 1.08, C126 1.42, C123 1.43, Ru112 2.19"}, "bader_charges_e": {"O77": -1.71, "O100": -1.51, "H101": 0.61, "Ru112": 0.64, "C123": -0.12, "C124": -0.11, "C125": -0.11, "C126": -0.11, "C127": -0.1, "sum over the atoms from the gas": 0.03}, "gap_eV": {"r²SCAN+rVV10": 3.01, "HSE06-D3(BJ)": 3.97}, "dipole_e_Å": -0.08}, {"state": "the saddle", "is": "a saddle", "energy_eV": 1.24, "lengths_Å": {"H101–C123": 1.12, "Ru112–O100": 3.0, "O100–H101": 1.99, "Ru112–O77": 5.4, "Ru112–C123": 2.42, "Ru112–C124": 2.21, "Ru112–C125": 2.19, "Ru112–C126": 2.19, "Ru112–C127": 2.22}, "angles_deg": {"O100–H101–C123": 158, "Ru112–C123–H101": 79, "H101–O100–Ru112": 55, "C123–Ru112–O100": 68, "C124–Ru112–O100": 91, "C125–Ru112–O100": 126, "C126–Ru112–O100": 124, "C127–Ru112–O100": 87}, "imaginary_wavenumber_per_cm": 107, "bonded_neighbours_Å": {"O77": "Al84 1.80, Al63 1.84, Al75 1.88", "O100": "Al84 1.76, Al75 1.78", "H101": "C123 1.12", "Ru112": "10 C at 2.12 to 2.42", "C123": "H128 1.10, H101 1.12, C127 1.49, C124 1.49, Ru112 2.42", "C124": "H129 1.08, C125 1.40, C123 1.49, Ru112 2.21", "C125": "H130 1.08, C124 1.40, C126 1.44, Ru112 2.19", "C126": "H131 1.08, C127 1.40, C125 1.44, Ru112 2.19", "C127": "H132 1.08, C126 1.40, C123 1.49, Ru112 2.22"}, "bader_charges_e": {"O77": -1.73, "O100": -1.65, "H101": 0.17, "Ru112": 0.79, "C123": -0.07, "C124": -0.12, "C125": -0.09, "C126": -0.08, "C127": -0.11}, "gap_eV": {"r²SCAN+rVV10": 2.36, "HSE06-D3(BJ)": 3.49}, "dipole_e_Å": 0.74, "other_bonds_since_the_reactants": "Al75–O79 parted"}, {"state": "the path's end", "is": "a minimum", "energy_eV": 0.58, "lengths_Å": {"H101–C123": 1.08, "Ru112–O100": 2.17, "O100–H101": 2.24, "Ru112–O77": 4.49, "Ru112–C123": 2.73, "Ru112–C124": 2.25, "Ru112–C125": 2.15, "Ru112–C126": 2.16, "Ru112–C127": 2.25}, "bonded_neighbours_Å": {"O77": "Al84 1.79, Al63 1.85, Al75 1.87", "O100": "Al84 1.79, Al75 1.82, Ru112 2.17", "H101": "C123 1.08", "Ru112": "9 C at 2.15 to 2.25, O100 2.17", "C123": "H101 1.08, H128 1.10, C124 1.51, C127 1.51", "C124": "H129 1.08, C125 1.41, C123 1.51, Ru112 2.25", "C125": "H130 1.08, C124 1.41, C126 1.44, Ru112 2.15", "C126": "H131 1.08, C127 1.41, C125 1.44, Ru112 2.16", "C127": "H132 1.08, C126 1.41, C123 1.51, Ru112 2.25"}, "bader_charges_e": {"O77": -1.72, "O100": -1.55, "H101": 0.07, "Ru112": 0.91, "C123": 0.08, "C124": -0.11, "C125": -0.1, "C126": -0.1, "C127": -0.1}, "gap_eV": {"r²SCAN+rVV10": 3.02, "HSE06-D3(BJ)": 4.16}, "dipole_e_Å": 0.46}, {"state": "the surface after the step", "is": "a minimum", "lengths_Å": {"Ru112–O100": 2.07, "Ru112–O77": 4.48}, "bonded_neighbours_Å": {"O77": "Al84 1.79, Al63 1.84, Al75 1.87", "O100": "Al84 1.79, Al75 1.81, Ru112 2.07", "Ru112": "O100 2.07, O86 2.24, C113 2.09, C114 2.09, C115 2.10, C117 2.10, C116 2.15"}, "bader_charges_e": {"O77": -1.72, "O100": -1.58, "Ru112": 0.82}, "gap_eV": {"r²SCAN+rVV10": 2.15, "HSE06-D3(BJ)": 3.52}, "band_edges_from_the_vacuum_eV": {"r²SCAN+rVV10": {"highest_filled": -4.73, "lowest_empty": -2.58}, "HSE06-D3(BJ)": {"highest_filled": -5.54, "lowest_empty": -2.02}}, "dipole_e_Å": -0.18, "other_bonds_since_the_reactants": "O86–Ru112 formed"}, {"state": "the leaving gas", "is": "a molecule of C₅H₆", "lengths_Å": {"H101–C123": 1.1}, "bonded_neighbours_Å": {"H101": "C123 1.10", "C123": "H128 1.10, H101 1.10, C124 1.50, C127 1.50", "C124": "H129 1.08, C125 1.35, C123 1.50", "C125": "H130 1.08, C124 1.35, C126 1.46", "C126": "H131 1.08, C127 1.35, C125 1.46", "C127": "H132 1.08, C126 1.35, C123 1.50"}, "bader_charges_e": {"H101": 0.03, "C123": 0.02, "C124": -0.05, "C125": -0.04, "C126": -0.04, "C127": -0.05}, "homo_lumo_gap_eV": {"r²SCAN+rVV10": 4.15, "HSE06-D3(BJ)": 5.0}}], "vibrations_at_its_top": {"method": "r²SCAN+rVV10, harmonic, with imaginary wavenumbers written as negative", "moving_atoms": "C10H12O2Ru", "zero_point_energy_less_the_reactants_eV": 0.0, "wavenumbers_per_cm": [3881, 3231, 3227, 3222, 3216, 3207, 3204, 3201, 3199, 3161, 2917, 2704, 1474, 1459, 1430, 1427, 1408, 1381, 1373, 1353, 1293, 1287, 1279, 1130, 1103, 1095, 1087, 1076, 1072, 1060, 1031, 1003, 989, 970, 947, 944, 937, 923, 901, 897, 864, 850, 843, 838, 826, 810, 796, 756, 729, 614, 607, 602, 600, 569, 565, 444, 425, 398, 353, 342, 330, 295, 261, 227, 170, 155, 147, 102, 101, 73, 49, 38, 30, 22, -138]}, "positions_Å": {"the saddle": "Al63 10.72 1.21 13.74; Al75 8.93 2.50 16.02; O77 9.38 0.99 14.98; Al84 8.03 0.08 15.74; O100 7.50 1.56 16.53; H101 5.82 2.58 16.78; Ru112 6.03 1.87 19.13; C113 7.71 2.02 20.54; C114 8.14 1.24 19.45; C115 7.29 0.08 19.35; C116 6.34 0.15 20.40; C117 6.56 1.37 21.12; H118 8.14 2.96 20.86; H119 8.93 1.53 18.76; H120 7.37 -0.68 18.59; H121 5.55 -0.56 20.59; H122 6.00 1.72 21.97; C123 4.90 2.97 17.29; C124 5.24 3.83 18.47; C125 4.53 3.39 19.60; C126 3.87 2.16 19.27; C127 4.16 1.84 17.94; H128 4.34 3.47 16.49; H129 5.84 4.72 18.41; H130 4.51 3.88 20.56; H131 3.26 1.58 19.95; H132 3.78 0.97 17.42", "the surface after the step": "Al63 10.73 1.22 13.74; Al75 8.90 2.50 15.94; O77 9.38 0.98 14.96; Al84 8.02 0.04 15.66; O86 5.12 1.93 14.54; O100 7.36 1.60 16.22; Ru112 5.40 1.99 16.76; C113 5.24 2.88 18.64; C114 5.28 1.46 18.79; C115 4.15 0.92 18.07; C116 3.39 2.02 17.53; C117 4.08 3.22 17.85; H118 5.97 3.58 19.03; H119 6.04 0.89 19.30; H120 3.90 -0.13 17.97; H121 2.48 1.94 16.96; H122 3.80 4.20 17.52"}}, {"sort": "scission of its Ru–C₅H₅ bond", "equation": "RuCp₂ → Ru(C₅H₅)* + C₅H₅*", "reacting_bonds": {"where_the_path's_search_began": "with the molecule's Ru brought to an OH bonded to two Al, and its C to an Al atom bonded to four O, across the bond between those", "bonds_to_form": ["Ru112–O100", "C125–Al84"], "bonds_to_break": ["Ru112–C123", "Ru112–C124", "Ru112–C125", "Ru112–C126", "Ru112–C127"], "bonds_free_to_break_or_stay": ["O100–Al84"]}, "outcome": "Two saddles were found on the path. The product has a lower form, which a learned potential found and DFT relaxed, and the way to it wasn't calculated. The reaction energy is that form's.", "doubts": ["Some of these results are doubtful; see the notes after them."], "values": [{"quantity": "barrier, from the bound molecule to the highest saddle", "eV": {"r²SCAN+rVV10": 3.41, "HSE06-D3(BJ)": 3.5, "optB88-vdW": 3.32, "rev-vdW-DF2": 3.37, "ωB97M-V": 3.58}, "agreement": "The slab's 5 methods with dispersion span 0.26 eV, or 8% of r²SCAN+rVV10's value."}, {"quantity": "energy of the highest saddle, from the reactants apart", "eV": {"r²SCAN+rVV10": 2.51, "HSE06-D3(BJ)": 2.51, "optB88-vdW": 2.3, "rev-vdW-DF2": 2.59, "ωB97M-V": 2.62}, "agreement": "The slab's 5 methods with dispersion agree on the sign, and span 0.32 eV, or 13% of r²SCAN+rVV10's value."}, {"quantity": "reaction energy with all the products on the surface, from the reactants apart", "eV": {"r²SCAN+rVV10": 2.02, "HSE06-D3(BJ)": 1.96, "optB88-vdW": 1.73, "rev-vdW-DF2": 2.02, "ωB97M-V": 2.07}, "agreement": "The slab's 5 methods with dispersion agree on the sign, and span 0.34 eV, or 17% of r²SCAN+rVV10's value."}], "notes": ["Where two minima follow each other on the path, the saddle between them wasn't located. They can differ in conformation or in bonding."], "states": [{"state": "saddle 2", "is": "a saddle", "energy_eV": 2.51, "lengths_Å": {"Ru112–O100": 2.11, "C125–Al84": 2.07, "Ru112–C123": 3.06, "Ru112–C124": 3.51, "Ru112–C125": 4.16, "Ru112–C126": 4.18, "Ru112–C127": 3.56, "O100–Al84": 2.89}, "angles_deg": {"C123–Ru112–O100": 71, "C124–Ru112–O100": 61, "C125–Ru112–O100": 41, "C126–Ru112–O100": 40, "C127–Ru112–O100": 57, "Al84–O100–Ru112": 130, "Ru112–C125–Al84": 87, "O100–Al84–C125": 70}, "imaginary_wavenumber_per_cm": 49, "bonded_neighbours_Å": {"Al84": "O103 1.79, O77 1.81, O87 1.84, C125 2.07", "O100": "H101 0.96, Al75 1.79, Ru112 2.11", "Ru112": "C117 2.08, C116 2.08, C114 2.11, C113 2.12, C115 2.13, O100 2.11, O106 2.16", "C123": "H128 1.08, C124 1.37, C127 1.44", "C124": "H129 1.08, C123 1.37, C125 1.46", "C125": "H130 1.10, C124 1.46, C126 1.47, Al84 2.07", "C126": "H131 1.08, C127 1.37, C125 1.47", "C127": "H132 1.08, C126 1.37, C123 1.44"}, "bader_charges_e": {"Al84": 2.53, "O100": -1.37, "Ru112": 0.86, "C123": -0.06, "C124": -0.08, "C125": -0.52, "C126": -0.06, "C127": -0.05, "sum over the atoms from the gas": -0.12}, "gap_eV": {"r²SCAN+rVV10": 2.46, "HSE06-D3(BJ)": 3.37}, "dipole_e_Å": -0.24, "other_bonds_since_the_reactants": "O106–Ru112 formed"}, {"state": "the settled product", "bonded_neighbours_Å": {"Al84": "O103 1.77, O77 1.81, O87 1.84, C125 2.09", "O100": "H101 0.97, Al75 1.78, Ru112 2.08", "Ru112": "O106 2.07, O100 2.08, C117 2.09, C114 2.10, C115 2.11, C116 2.11, C113 2.13", "C123": "H128 1.08, C124 1.37, C127 1.44", "C124": "H129 1.08, C123 1.37, C125 1.47", "C125": "H130 1.10, C124 1.47, C126 1.47, Al84 2.09", "C126": "H131 1.08, C127 1.37, C125 1.47", "C127": "H132 1.08, C126 1.37, C123 1.44"}, "bader_charges_e": {"Al84": 2.53, "O100": -1.4, "Ru112": 0.85, "C123": -0.06, "C124": -0.07, "C125": -0.56, "C126": -0.09, "C127": -0.09}, "gap_eV": {"r²SCAN+rVV10": 2.45, "HSE06-D3(BJ)": 3.46}, "dipole_e_Å": -0.3}], "notes_on_the_results": {"doubts": ["Ru112–C123, Ru112–C125, Ru112–C126 and Ru112–C127 parted between the path's start and intermediate 1, where no saddle was located, so the saddles given are those of other parts of the step.", "Intermediate 1 lies 2.92 eV above the path's start. No path up to it was converged, so a higher saddle may lie there.", "At saddle 2 none of the step's own bonds is clearly forming or breaking: each is either well beyond a bond's length or little changed by the unstable mode, in which H101 moves most. So it's either a very loose saddle or that of another motion on the way, such as a group's turning. Values that rest on it are this path's, and a better path may lie lower."]}}], "rates": {"about": "Rates are by transition-state theory, from each named method's energies on r²SCAN+rVV10's structures, with a value for each temperature. The spread is the range of the methods' logarithms. rev-vdW-DF2 and optB88-vdW are close kin, so their agreement shows little. Gases are ideal, with their translation, rigid rotation, symmetry number and spin. Calculated vibrations are r²SCAN+rVV10's harmonic ones, of the whole molecule and of the surface's light atoms that it engages. A small imaginary one counts as real, and any under 50 cm⁻¹ is raised to that. Estimated vibrations come from a rule of ours, which turns a gas's rigid motions into soft vibrations and is fitted to calculated ones, so their prefactors are only typical ones. On 919 calculated states, most of them outside that fit, it misses the free energy's thermal part by 12% on average (about 13-fold in a rate at 280 °C), and by far more with bulky ligands, so it's shifted to match a like calculated state where there is one. Every site is taken to cover 0.2 nm², to match the calculated one, to ignore its neighbours and to trap each molecule that strikes it while it's empty. Desorption follows from that by detailed balance. “At once” marks a constant over kT/h, about 10¹³ s⁻¹, where this theory fails and no spread is given. A reaction's rate is how fast an unreacted site is converted for good, if that were its only reaction. A product can fall back until its by-product leaves, or until a further step uses it up, which is assumed to take a second. Only the time that a site spends unreacted is counted, so a rate can exceed that step's. The rate includes the wait for a molecule, so it can't exceed the collisions, and methods that all reach that limit may still differ on the barrier. Tunnelling, other conformers and a weakly bound molecule's free gliding are left out, so the spread isn't the whole error. These are single steps on an ideal face, and not rates of growth.", "celsius": [150, 250, 350, 450], "gas_pressure_Pa": 10, "log10_collisions_with_a_site_per_second": [4.2, 4.2, 4.1, 4.1], "the_whole_molecule": {"vibrations": "calculated", "entropy_of_adsorption_J_per_mol_K_at_250_C_and_1_bar": -161, "desorption": {"log10_prefactor_per_second_at_250_C": 16.4, "arrhenius_activation_energy_eV_at_250_C": {"r²SCAN+rVV10": 0.78, "rev-vdW-DF2": 0.66, "optB88-vdW": 0.91, "HSE06-D3(BJ)": 0.88, "ωB97M-V": 0.85}, "log10_rate_constant_per_second": {"r²SCAN+rVV10": [7.1, 8.9, 10.1, 10.9], "rev-vdW-DF2": [8.5, 10.0, 11.0, 11.7], "optB88-vdW": [5.5, 7.6, 9.0, 10.0], "HSE06-D3(BJ)": [5.9, 7.9, 9.3, 10.2], "ωB97M-V": [6.3, 8.2, 9.5, 10.4], "spread": [3.0, 2.4, 2.0, 1.7]}}, "log10_share_of_sites_taken_if_it_did_not_react": {"r²SCAN+rVV10": [-2.8, -4.7, -5.9, -6.8], "rev-vdW-DF2": [-4.3, -5.8, -6.9, -7.6], "optB88-vdW": [-1.3, -3.5, -4.9, -5.9], "HSE06-D3(BJ)": [-1.7, -3.8, -5.1, -6.1], "ωB97M-V": [-2.0, -4.0, -5.4, -6.3], "spread": [3.0, 2.3, 2.0, 1.7]}}, "reactions": [{"equation": "O–H* + RuCp₂ → O–Ru(C₅H₅)* + CpH", "vibrations": "calculated", "over_its_transition_state_from_the_bound_molecule": {"log10_prefactor_per_second_at_250_C": 11.8, "arrhenius_activation_energy_eV_at_250_C": {"r²SCAN+rVV10": 2.09, "rev-vdW-DF2": 1.97, "optB88-vdW": 1.94, "HSE06-D3(BJ)": 2.29, "ωB97M-V": 2.33}, "log10_rate_constant_per_second": {"r²SCAN+rVV10": [-13.1, -8.3, -5.1, -2.8], "rev-vdW-DF2": [-11.7, -7.2, -4.1, -1.9], "optB88-vdW": [-11.3, -6.9, -3.9, -1.7], "HSE06-D3(BJ)": [-15.5, -10.3, -6.7, -4.2], "ωB97M-V": [-15.9, -10.6, -7.0, -4.4], "spread": [4.6, 3.7, 3.1, 2.7]}}, "log10_reverse_rate_constant_per_second": {"r²SCAN+rVV10": [5.9, 7.3, 8.3, 9.0], "rev-vdW-DF2": [6.4, 7.8, 8.6, 9.3], "optB88-vdW": [6.3, 7.7, 8.6, 9.2], "HSE06-D3(BJ)": [7.1, 8.3, 9.1, 9.7], "ωB97M-V": [6.7, 8.0, 8.8, 9.4], "spread": [1.2, 1.0, 0.8, 0.7]}, "desorption_of_its_by_product": {"log10_prefactor_per_second_at_250_C": 18.5, "arrhenius_activation_energy_eV_at_250_C": {"r²SCAN+rVV10": 0.85, "rev-vdW-DF2": 0.85, "optB88-vdW": 0.85, "HSE06-D3(BJ)": 0.61}, "log10_rate_constant_per_second": {"r²SCAN+rVV10": [8.4, 10.3, 11.6, 12.6], "rev-vdW-DF2": [8.3, 10.3, 11.6, 12.5], "optB88-vdW": [8.4, 10.4, 11.7, 12.6], "HSE06-D3(BJ)": [11.3, 12.7, "at once", "at once"], "ωB97M-V": [12.1, "at once", "at once", "at once"], "spread": [3.8, null, null, null]}}, "log10_chance_that_a_colliding_molecule_reacts_before_it_leaves": {"r²SCAN+rVV10": [-20.1, -17.2, -15.1, -13.6], "rev-vdW-DF2": [-20.2, -17.2, -15.2, -13.7], "optB88-vdW": [-16.9, -14.5, -12.9, -11.7], "HSE06-D3(BJ)": [-21.4, -18.2, -16.0, -14.4], "ωB97M-V": [-22.2, -18.8, -16.5, -14.8], "spread": [5.3, 4.3, 3.6, 3.1]}, "log10_rate_per_site_per_second_if_it_were_the_only_reaction": {"r²SCAN+rVV10": [-15.9, -13.0, -11.0, -9.5], "rev-vdW-DF2": [-16.0, -13.0, -11.0, -9.6], "optB88-vdW": [-12.7, -10.4, -8.8, -7.6], "HSE06-D3(BJ)": [-17.2, -14.0, -11.9, -10.3], "ωB97M-V": [-18.0, -14.6, -12.4, -10.7], "spread": [5.3, 4.2, 3.6, 3.1]}}, {"equation": "RuCp₂ → Ru(C₅H₅)* + C₅H₅*", "note": "By r²SCAN+rVV10 at 150 °C its product mostly falls back, so its rate rests on the assumed further step, and would be higher if that is quicker.", "vibrations": "calculated and estimated", "over_its_transition_state_from_the_bound_molecule": {"log10_prefactor_per_second_at_250_C": 11.8, "log10_rate_constant_per_second": {"r²SCAN+rVV10": [-27.6, -20.1, -14.9, -11.3], "rev-vdW-DF2": [-27.1, -19.7, -14.6, -11.0], "optB88-vdW": [-26.5, -19.2, -14.2, -10.6], "HSE06-D3(BJ)": [-28.7, -20.9, -15.7, -11.9], "ωB97M-V": [-29.7, -21.7, -16.4, -12.5], "spread": [3.2, 2.5, 2.2, 1.9]}}, "log10_rate_per_site_per_second_if_it_were_the_only_reaction": {"r²SCAN+rVV10": [-37.7, -33.1, -30.0, -27.8], "rev-vdW-DF2": [-37.8, -33.2, -30.1, -27.8], "optB88-vdW": [-34.3, -30.4, -27.7, -25.7], "HSE06-D3(BJ)": [-37.1, -32.6, -29.6, -27.4], "ωB97M-V": [-38.4, -33.6, -30.4, -28.1], "spread": [4.1, 3.2, 2.7, 2.4]}}]}, "run_times": ["placing of the adsorbate's starts, by geometry alone: 6 s on 4 vCPUs (AMD EPYC).", "relaxations with a learned potential, and not DFT, 2 runs (132 atoms): 2 to 45 s each on one shared H100.", "anneals by molecular dynamics, and relaxations with a learned potential, and not DFT, 3 runs (121 to 132 atoms): 66 to 74 s each on one shared H100.", "search for poses with the learned potential PET-MAD-S 1.6.0 and D3 (132 atoms): 1,834 s on 16 vCPUs (AMD EPYC).", "r²SCAN+rVV10 relaxation, with the learned potential PET-MAD choosing the steps, 12 runs (111 to 132 atoms): 35 to 424 s each on 16 vCPUs (AMD EPYC).", "r²SCAN+rVV10 single point, with a search for lower electronic states, 16 runs (111 to 132 atoms): 36 to 200 s each on 16 vCPUs (AMD EPYC, Intel Xeon).", "r²SCAN+rVV10 relaxation of a molecule in the DFT code, with the learned potential PET-MAD choosing the steps, 2 runs (11 to 21 atoms): 28 to 55 s each on 8 vCPUs (AMD EPYC, Intel Xeon).", "r²SCAN+rVV10 single point of a molecule in the DFT code, with a search for lower electronic states, 2 runs (11 to 21 atoms): 63 s each on 8 vCPUs (AMD EPYC, Intel Xeon).", "search for the step's paths with the learned potential PET-MAD and D3(BJ), 2 runs (132 atoms): 5,516 to 15,166 s each on 16 vCPUs (AMD EPYC, Intel Xeon).", "first guesses at the step's saddles with the learned potential PET-MAD and D3(BJ), 2 runs (132 atoms): 484 to 529 s each on 16 vCPUs (Intel Xeon).", "searches for saddles and their ends with a learned potential, and not DFT, 6 runs (132 atoms): 19 to 659 s each on one shared H100.", "turning groups about their bonds, with no energies, 2 runs: 2 s each on 4 vCPUs (AMD EPYC).", "checks of the proposed structures with the learned potential PET-MAD and D3(BJ), 2 runs (132 atoms): 462 to 478 s each on 8 vCPUs (AMD EPYC).", "r²SCAN+rVV10 search for saddles and their ends in the DFT code, with the learned potential PET-MAD choosing the steps, 2 runs (132 atoms): 2,519 to 2,842 s each on 32 vCPUs (Intel Xeon).", "rev-vdW-DF2 single point of a molecule in the DFT code, with a search for lower electronic states, 2 runs (11 to 21 atoms): 24 to 38 s each on 8 vCPUs (AMD EPYC, Intel Xeon).", "optB88-vdW single point of a molecule in the DFT code, with a search for lower electronic states, 2 runs (11 to 21 atoms): 28 to 40 s each on 8 vCPUs (AMD EPYC, Intel Xeon).", "HSE06-D3(BJ) single point of a molecule in the DFT code, with a search for lower electronic states (21 atoms): 12 s on one H200.", "ωB97M-V single point of a molecule in the DFT code, with a search for lower electronic states (21 atoms): 16 s on one H200.", "HSE06-D3(BJ) single point of a molecule in the DFT code, with a search for lower electronic states (11 atoms): 43 s on 8 vCPUs (Intel Xeon).", "ωB97M-V single point of a molecule in the DFT code, with a search for lower electronic states (11 atoms): 118 s on 8 vCPUs (Intel Xeon).", "rev-vdW-DF2 single point, with a search for lower electronic states, 3 runs (111 to 132 atoms): 29 to 67 s each on 16 vCPUs (AMD EPYC, Intel Xeon).", "optB88-vdW single point, with a search for lower electronic states, 3 runs (111 to 132 atoms): 49 to 115 s each on 16 vCPUs (AMD EPYC, Intel Xeon).", "HSE06-D3(BJ) single point, with a search for lower electronic states (111 atoms): 15 s on one H200.", "ωB97M-V single point, with a search for lower electronic states (111 atoms): 27 s on one H200.", "rev-vdW-DF2 single points on 4 structures in the DFT code, with a search for lower electronic states, 2 runs (132 atoms): 315 to 1,038 s each on 16 vCPUs (AMD EPYC, Intel Xeon).", "optB88-vdW single points on 4 structures in the DFT code, with a search for lower electronic states, 2 runs (132 atoms): 168 to 200 s each on 16 vCPUs (AMD EPYC).", "HSE06-D3(BJ) single points on 4 structures in the DFT code, with a search for lower electronic states, 2 runs (132 atoms): 873 to 989 s each on 16 vCPUs (AMD EPYC).", "ωB97M-V single points on 4 structures in the DFT code, with a search for lower electronic states, 2 runs (132 atoms): 3,111 to 5,673 s each on 16 vCPUs (AMD EPYC).", "HSE06-D3(BJ) single point, with a search for lower electronic states, 2 runs (132 atoms): 143 to 249 s each on 16 vCPUs (AMD EPYC, Intel Xeon).", "ωB97M-V single point, with a search for lower electronic states, 2 runs (132 atoms): 1,014 to 2,223 s each on 16 vCPUs (AMD EPYC, Intel Xeon).", "r²SCAN+rVV10 force constants by finite differences in the DFT code, 15 runs (111 to 132 atoms): 119 to 1,431 s each on 16 vCPUs (AMD EPYC, Intel Xeon).", "r²SCAN+rVV10 force constants by finite differences in the DFT code, 2 runs (11 to 21 atoms): 316 to 819 s each on 8 vCPUs (AMD EPYC)."]}